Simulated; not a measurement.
{"material": "amorphous As₂₉Se₇₁", "nominal_atomic_percent": {"As": 29.0, "Se": 71.0}, "how_its_cells_were_made": "A learned potential (a NEP) cooled 6 melts of about 100 atoms (starting temperature 1200 K) at 0.7 K/ps, under 0.3 GPa, and another, PET-MAD, annealed them. VASP, in r²SCAN+rVV10 without spin, then relaxed each glass's atoms and volume at 0 K. The melts were cooled under a load, which was chosen to bring six trial glasses near their measured densities. So fast a quench leaves more disorder than a real glass has, and the composition may really crystallise or unmix.", "cell": "Number 2 of 6. One cell's values scatter about the glass's.", "atoms_in_the_cell": {"As": 30, "Se": 73}, "structure": {"method": "A learned potential's quench, last relaxed in r²SCAN+rVV10 by our DFT code.", "cubic_cell_side_angstrom": 14.569, "positions_angstrom": {"As": [[0.95, 2.92, 14.19], [11.85, 13.79, 14.15], [1.71, 12.72, 2.27], [11.36, 7.93, 14.39], [9.2, 10.15, 9.68], [8.28, 2.49, 8.53], [1.35, 1.62, 9.7], [14.19, 5.27, 12.27], [12.13, 8.79, 11.27], [8.7, 11.45, 13.21], [14.29, 10.94, 13.16], [7.03, 0.96, 11.5], [4.29, 8.99, 9.38], [12.92, 6.58, 3.04], [4.0, 1.87, 7.19], [5.56, 6.06, 10.62], [4.31, 3.18, 3.96], [10.15, 13.57, 10.35], [6.19, 13.83, 8.7], [0.12, 7.04, 9.39], [5.83, 1.32, 1.15], [10.22, 4.55, 7.26], [8.27, 11.1, 7.52], [8.05, 12.57, 4.48], [0.17, 14.13, 11.94], [3.83, 8.33, 12.95], [5.15, 6.09, 5.48], [13.08, 11.09, 5.36], [12.08, 0.08, 5.3], [11.39, 12.08, 2.95]], "Se": [[3.32, 6.88, 10.14], [0.82, 6.8, 7.12], [0.95, 4.27, 1.67], [5.61, 13.78, 12.56], [14.22, 0.1, 6.53], [6.47, 7.96, 9.36], [3.32, 13.14, 0.53], [13.39, 3.13, 13.02], [7.79, 9.12, 6.2], [2.59, 3.68, 9.44], [6.42, 2.98, 12.82], [13.42, 2.71, 4.31], [10.48, 4.39, 3.64], [4.38, 10.16, 11.49], [11.6, 0.78, 9.27], [7.99, 11.86, 10.96], [6.46, 6.96, 3.62], [13.88, 13.14, 8.28], [13.43, 5.95, 6.19], [11.14, 6.81, 12.24], [6.12, 3.88, 5.44], [3.51, 8.51, 1.91], [8.28, 3.79, 2.77], [0.95, 2.52, 3.24], [11.3, 8.42, 3.43], [0.34, 7.96, 3.16], [11.82, 11.63, 0.61], [2.43, 10.94, 3.84], [1.37, 12.02, 11.83], [1.17, 10.35, 0.53], [4.58, 9.77, 0.17], [11.23, 12.52, 6.04], [11.95, 8.97, 5.66], [3.22, 5.34, 4.24], [14.36, 8.69, 12.29], [5.23, 3.58, 1.72], [3.43, 0.88, 1.02], [5.08, 8.86, 3.6], [4.81, 2.89, 9.2], [7.67, 9.27, 13.09], [13.9, 9.72, 1.93], [5.94, 11.52, 7.92], [9.23, 13.0, 2.43], [9.82, 5.92, 5.27], [9.02, 2.64, 0.86], [5.91, 12.99, 3.41], [8.43, 3.91, 13.52], [11.82, 12.58, 12.04], [2.16, 12.61, 5.5], [9.1, 0.41, 12.39], [7.94, 8.86, 0.82], [14.2, 4.72, 9.88], [6.92, 12.87, 14.26], [8.54, 14.15, 8.29], [13.68, 3.6, 6.47], [10.33, 2.57, 9.96], [12.85, 14.0, 3.08], [14.24, 14.34, 14.3], [11.16, 11.44, 9.21], [12.46, 7.9, 9.04], [14.37, 11.0, 7.45], [5.77, 0.39, 6.59], [2.2, 0.89, 11.84], [9.43, 7.04, 0.93], [12.7, 6.16, 0.67], [2.68, 0.16, 8.28], [1.88, 4.84, 13.06], [8.42, 10.21, 4.16], [9.4, 2.43, 6.41], [6.4, 0.74, 3.46], [5.69, 6.72, 12.93], [8.21, 5.0, 8.5], [2.67, 14.33, 3.94]]}}, "density": {"method": "The volume that VASP's r²SCAN+rVV10 gave after the learned potential's quench.", "known_error": "It was about 4% under the measured density in 32 chalcogenide glasses and films.", "g_per_cm3": 4.3}, "thermal_conductivity": {"method": "Calculated by the harmonic theory of Allen and Feldman, in r²SCAN+rVV10 without spin, by our plane-wave PAW DFT code. That relaxed the cell's atoms again at its volume, to 0.003 eV/Å, and found its force constants by perturbation theory, at 300 eV and Γ. They were interpolated to 4×4×4 wavevectors. The long-ranged forces of the Born charges are left out in this cell, where the filled and empty levels at that k-point, which may be a defect's, lie within 0.5 eV, and the levels there are smeared by 0.05 eV. A mode's diffusivity sums its couplings to the others by the heat flux, and we gave that sum's delta function a Gaussian's standard deviation of 0.36 meV, which is four spacings of the lower half of the modes. The modes have Bose–Einstein statistics, and the structure is frozen at every temperature. Anharmonicity, the long free paths of sound waves, any electrons' heat and a film's interfaces are left out.", "known_error": "It usually reads low, and it failed its check on changes. For about 35 chalcogenide glasses and films at room temperature, it gave a median of about 0.75 of the measured value, and 0.6 to 1.15 for eight in ten. Most bulk selenides read about 0.7, as did Ge₂Sb₂Te₅, the best-measured film, while one laboratory's films and two Te-rich glasses mostly read high. It followed the changes among bulk Ge–Ga–Se glasses, but among like tellurides it did worse than assuming none. Other temperatures are unchecked, and many such glasses soften or crystallise below 600 K.", "at_300_k_w_per_m_k": 0.131, "along_x_y_and_z_at_300_k_w_per_m_k": [0.111, 0.126, 0.155], "by_temperature_w_per_m_k": {"100 K": 0.119, "150 K": 0.126, "200 K": 0.128, "250 K": 0.13, "300 K": 0.131, "400 K": 0.132, "500 K": 0.132, "600 K": 0.132}}, "run_times": ["r²SCAN+rVV10 relaxation, perturbation theory and Allen–Feldman sums in our DFT code (103 atoms): 879 s on 16 vCPUs (AMD EPYC)."]}